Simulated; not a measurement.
{"formula": "C19H12O2S2", "space_group": "C2/c", "property": "effective masses", "method": {"name": "r²SCAN+rVV10 without spin–orbit coupling or phonons, as the bare bands' conductivity masses, averaged over each edge's carriers at 300 K", "program": "The DFT code and BoltzTraP2 26.3.1"}, "notes": ["A carrier's mass is the harmonic mean over directions.", "The distance to the next band is the least at one k-point, among the states within 0.1 eV of the edge.", "Coordinates of k are in the reciprocal axes of the conventional cell.", "The remaining notes are on the crystal's structure and ground state.", "In a crystal of molecules, the gap in r²SCAN+rVV10 was typically 35 to 45% narrower than by G₀W₀ in our tests."], "structure": {"cell": {"a": 11.782, "b": 11.333, "c": 11.109, "beta": 109.02}, "sites": [["C", "4e", 0, 0.1772, 0.25], ["C", "8f", 0.0362, 0.2497, 0.1548], ["C", "8f", 0.0454, 0.2761, 0.4601], ["C", "8f", 0.1255, 0.0604, 0.9424], ["C", "8f", 0.1305, 0.3878, 0.9812], ["C", "8f", 0.1619, 0.2843, 0.1923], ["C", "8f", 0.1717, 0.124, 0.8633], ["C", "8f", 0.1772, 0.456, 0.9031], ["C", "8f", 0.202, 0.018, 0.0589], ["C", "8f", 0.2053, 0.3496, 0.1013], ["H", "8f", 0.0301, 0.0422, 0.9138], ["H", "8f", 0.0764, 0.1219, 0.3004], ["H", "8f", 0.138, 0.2473, 0.4845], ["H", "8f", 0.1144, 0.1573, 0.7723], ["H", "8f", 0.1181, 0.4884, 0.8125], ["H", "8f", 0.1682, 0.0358, 0.6203], ["O", "8f", 0.2318, 0.2591, 0.2996], ["S", "8f", 0.0208, 0.3532, 0.5806]], "relaxed_in": "r²SCAN+rVV10", "starting_structure": "a measured one from the Crystallography Open Database"}, "values": {"electron_mass_mₑ": 3.5, "electron_masses_by_direction_mₑ": {"normal to the bc plane": 2.4, "along b": 3.0, "along c": 10}, "electron_density_of_states_mass_mₑ": 4.4, "effective_density_of_conduction_states_at_300_K_per_cm3": 2.3e+20, "conduction_bottom_at": "Γ", "distance_to_the_next_conduction_band_eV": 0.0, "hole_mass_mₑ": 6.7, "hole_masses_by_direction_mₑ": {"at 7° from c": 5.6, "at 7° from the normal to the bc plane": 6.5, "along b": 8.9}, "hole_density_of_states_mass_mₑ": 6.7, "effective_density_of_valence_states_at_300_K_per_cm3": 4.4e+20, "valence_top_at": "near k = (0.34, 0, 0.15)", "distance_to_the_next_valence_band_eV": 0.0}, "ground_state": {"method": "r²SCAN+rVV10", "program": "dft", "energy_above_hull_meV_per_atom": 201, "magnetic_order": "none"}, "notes_on_the_results": {"notes": ["The remaining notes are on the crystal's structure and ground state.", "Its volume ends 6% smaller than in the measured structure from which it began. The calculation leaves out thermal and zero-point expansion."], "on_the_method": {"known_error": "We have no test on crystals of molecules or on bands as narrow as its electrons' and holes', whose masses depend strongly on the functional, and whose real carriers often hop as small polarons."}}, "run_times": {"this_property": ["r²SCAN+rVV10 single point with band energies, 6 runs (70 atoms, 16 k-points): from 10 s (bands at 2 k-points) to 3.1 min (bands at 320 k-points) on 16 vCPUs (Intel Xeon), summing to 6.5 min.", "BoltzTraP2, band interpolation and Boltzmann transport (70 atoms, 8 bands, 252 irreducible k-points): 5 s on 4 vCPUs (AMD EPYC).", "Together these used 1.7 vCPU-hours."]}}